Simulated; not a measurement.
{"formula": "Li2NiF4", "space_group": "Imma", "property": "magnetic ground state among collinear orders", "method": {"name": "r²SCAN+U (U = 2.4 eV on Ni)", "program": "dft", "known_error": "On oxides and halides with a U in our tests, it told rightly whether a magnet has a net moment or is an antiferromagnet in 158 of 184, missed measured ordered moments by 0.3 μB on average, and gave an order to 10 of 11 that really have none. Its competing phases and elements may have used any of our builds. Put on one zero, their energies agreed within 0.13 meV per atom in nine of ten, but about one magnetic run in fifty ended in another state."}, "notes": ["The moments are spins alone, and a site's is that within a sphere whose radius is about 0.4 of its atom's shortest bond.", "A label such as F1 counts that element's sites, in the structure's order.", "In our tests on five chlorides and bromides, the gap in r²SCAN with a U was up to 1.5 eV too narrow. We have tested no fluoride, whose gap may be several eV too narrow."], "caution": "Some of these results are doubtful; see the notes after them.", "structure": {"cell": {"a": 5.774, "b": 5.931, "c": 8.263}, "sites": [["Li", "4c", 0.25, 0.25, 0.25], ["Li", "4e", 0, 0.25, 0.6362], ["Ni", "4a", 0, 0, 0], ["F", "8h", 0, 0.0159, 0.239], ["F", "8i", 0.2369, 0.25, 0.0029]], "relaxed_in": "r²SCAN+U (U = 2.4 eV on Ni)", "starting_structure": "a calculated one from the Materials Project"}, "values": {"magnetic_order": "antiferromagnetic", "kind_of_order_is_decided_in_this_method": true, "net_moment_μB_per_formula_unit": 0.0, "site_moments_μB": {"Ni": [1.74, -1.74], "F1": [0.03, -0.03], "F2": [0.06, -0.06]}, "list_of_orders": [{"order": "the ground state's order (spins opposed in none of the Ni–Ni pairs at 2.97 Å, all at 5.04 Å and none at 5.77 Å)", "energy_meV_per_magnetic_atom": -0.6}, {"order": "spins opposed in none of the Ni–Ni pairs at 2.97 Å, half at 5.04 Å and all at 5.77 Å", "energy_meV_per_magnetic_atom": -0.4}, {"order": "parallel spins", "energy_meV_per_magnetic_atom": 0}, {"order": "spins opposed in half of the Ni–Ni pairs at 2.97 Å, half at 5.04 Å and all at 5.77 Å", "energy_meV_per_magnetic_atom": 0.9}, {"order": "spins opposed in all of the Ni–Ni pairs at 2.97 Å, none at 5.04 Å and none at 5.77 Å", "energy_meV_per_magnetic_atom": 2.2}]}, "ground_state": {"method": "r²SCAN+U", "program": "dft", "energy_above_hull_meV_per_atom": 6}, "notes_on_the_results": {"notes": ["By their coarse meshes of k-points, the list's energies can be several meV off.", "Spins are parallel out to 2.97 Å, and opposed in all of the Ni–Ni pairs at 5.04 Å and in none at 5.77 Å. The spins form alternating (001) layers, 4.1 Å apart.", "This is the lowest state found from ten collinear starts. The list's distances and energies, per Ni, are from rougher runs with fewer k-points, on the structure relaxed from parallel spins. With the full k-points, and relaxed only where that promised a gain, this state lies 0.6 meV per Ni below parallel spins. Relaxing this order promised next to no gain, so its structure is the one to which the parallel start relaxed. The list leaves out further states, from +0.9 up."]}}